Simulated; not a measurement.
{"formula": "Cu", "space_group": "Fm-3m", "property": "relaxed structure and ground state", "method": {"name": "r²SCAN0", "program": "dft", "in_general": "The crystal is relaxed with density functional theory in a plane-wave PAW code, using r²SCAN0, a hybrid of r²SCAN with a quarter of exact exchange, with spin. DFT starts from a learned potential's guess (PET-MAD or PET-OMat) where that lies near the starting structure, and from the starting structure too where the guess goes far. A few collinear magnetic orders are tried wherever a moment survives, and the relaxation keeps the starting symmetry unless such an order lowers it. All this is at 0 K, for perfectly ordered crystals, without zero-point energy, spin–orbit coupling, a Hubbard U or long-range dispersion forces. Here r²SCAN relaxes each crystal first and searches its magnetic orders. r²SCAN0 then relaxes it again on a coarser k-mesh, and its energy is corrected to the usual mesh by the change that r²SCAN shows between the two. In HSE06, where we tested it, that leaves an error of about 2 meV per atom in an insulator, and up to 20 in a metal. Where both functionals give a crystal no moments and a gap of over 0.15 eV, and r²SCAN shows that the coarser mesh displaces its structure, that is corrected in the same way."}, "notes": ["r²SCAN0 began from r²SCAN's result, and ran on a coarser k-mesh. Its energy is corrected to the usual mesh by the change that r²SCAN shows between the two, which in a metal leaves it uncertain by 5 to 20 meV per atom."], "structure": {"cell": {"a": 3.596}, "sites": [["Cu", "4a", 0, 0, 0]], "relaxed_in": "r²SCAN0", "starting_structure": "a measured one from the Crystallography Open Database", "before_relaxation": {"space_group": "Fm-3m", "cell": {"a": 3.613}, "sites": [["Cu", "4a", 0, 0, 0]]}}, "values": {"volume_Å3_per_atom": 11.63, "density_g_per_cm3": 9.08, "formation_energy_eV_per_atom": 0.0, "band_gap_eV": 0.0, "magnetic_order": "none"}, "measured": ["Measured at 293 K: a = 3.613 Å (Suh et al., Journal of Materials Science, 1988; COD 9013014). The relaxed volume is 1.4% smaller."], "notes_on_the_results": {"notes": ["Relaxed Cu: space group Fm-3m, 1 atom in the primitive cell, 11.63 Å³ per atom, 9.08 g/cm³", "Neighbours: Cu has 12 Cu at 2.54 Å [cuboctahedron].", "Formation energy: 0.000 eV per atom, from fcc Cu (space group Fm-3m).", "Magnetism: no moments. No lower state with moments came from a search in r²SCAN.", "r²SCAN had relaxed the crystal to 11.44 Å³ per atom.", "Band gap (r²SCAN0): none, so it is a metal."]}, "run_times": {"this_calculation": ["r²SCAN single point, 5 runs (1 atom): from 1 s (9×9×9 k-mesh, spin-polarised) to 3 s (17×17×17 k-mesh, spin-polarised, light settings) on 4 vCPUs, summing to 8 s.", "r²SCAN relaxation, 2 runs (1 atom): 4 s (20×20×20 k-mesh, 4 steps) and 4 s (26×26×26 k-mesh, 2 steps) on 4 vCPUs (Intel Xeon).", "r²SCAN0 relaxation (1 atom, 16×16×16 k-mesh, 4 steps): 1.8 min on 16 vCPUs (AMD EPYC).", "Together these used 30 vCPU-minutes."]}}